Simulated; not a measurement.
{"formula": "RbMnF3", "space_group": "Pm-3m", "property": "Bader charges", "method": {"name": "r²SCAN+U (U = 1.7 eV on Mn), with Bader's analysis of the density", "program": "our DFT code", "known_error": "In our tests on over 100 crystals, our DFT code's and VASP's mean charges of an element differed by 0.01 e in the median, and by about 0.3 e at most, in perchlorates, where our DFT code's match a calculation with all the electrons."}, "notes": ["A Bader charge is not an oxidation state: in a salt it's usually smaller, and in an alloy it also counts how the atoms share the space.", "Our own script averages the atoms' charges, and gives any maximum of the density on a bond between two like atoms of a non-metal or metalloid to those atoms.", "The remaining notes are on the crystal's structure and ground state.", "In our tests on five chlorides and bromides, the gap in r²SCAN with a U was up to 1.5 eV too narrow. We have tested no fluoride, whose gap may be several eV too narrow.", "r²SCAN+U can choose the wrong magnetic order, or give one to a crystal that really has none."], "values": {"mean_charges_e": {"Rb": 0.9, "Mn": 1.64, "F": -0.85}, "mean_basin_volumes_Å3": {"Rb": 23.2, "Mn": 9.7, "F": 14.5}}, "structure": {"cell": {"a": 4.244}, "sites": [["Rb", "1a", 0, 0, 0], ["Mn", "1b", 0.5, 0.5, 0.5], ["F", "3c", 0, 0.5, 0.5]], "relaxed_in": "r²SCAN+U (U = 1.7 eV on Mn)", "starting_structure": "a calculated one from the Materials Project"}, "ground_state": {"method": "r²SCAN+U", "program": "our DFT code", "energy_above_hull_meV_per_atom": 0, "magnetic_order": "antiferromagnetic"}, "run_times": {"this_property": ["Our DFT code, r²SCAN+U single point with Bader charges (10 atoms, 6×6×6 k-mesh, spin-polarised): 15 s on 4 vCPUs (AMD EPYC)."]}}